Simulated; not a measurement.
{"formula": "Ca3Pt2In3", "space_group": "P-62m", "property": "orbital make-up of the electronic states", "method": {"name": "r²SCAN, with Löwdin's projections of the states", "program": "our DFT code", "known_error": "In our tests on 61 crystals, our DFT code and VASP agreed within 0.05 eV on a centre and 1 point on a share nine times in ten, but another choice of orbitals often changes a share by 10 to 60% of itself, and typically moves a centre by 0.1 eV, or by 0.3 for an early metal's d and 0.7 for a metal's p."}, "notes": ["Our DFT code projects the states on free atoms' orbitals, made orthogonal by Löwdin's method, and our own script averages over energy, so counts and shares are approximate.", "A shell's centre is the mean energy of the middle 80% of its filled states, over all its element's atoms, and its marks are the means around their 10% and 90% points. Its count includes its share of the bonds, so a formally empty shell has one too.", "Energies are from the Fermi level, and states are counted down to −12 eV, or −17 for In 5s and In 5p. A shell may have gaps between its marks, so its centre is a mean and needn't be a level. Weight in a distant band can pull a mark far out, and the centre too.", "Densities of states are of both spins, and are converged to about 5%, except beside narrow peaks and in dips. Those at the Fermi level are averaged over about 0.1 eV, so beside a steep edge they take in its tail.", "The rest of the states lies in shells that aren't named, such as most elements' outer s, or in no orbital, as between the atoms. Most metals' empty p shells aren't projected on, so their neighbours' counts and shares take in part of that weight.", "The empty d shell of Ca is projected on for the shares, and not for the counts.", "The d shell of Ca is wide enough to take in part of the neighbours' states, so its weight at the Fermi level can be too high.", "These states are calculated without spin–orbit coupling, which would split In 5p and Pt 5d."], "structure": {"cell": {"a": 7.465, "c": 4.037}, "sites": [["Ca", "3f", 0.4085, 0, 0], ["Pt", "2d", "1/3", "2/3", 0.5], ["In", "3g", 0.7511, 0, 0.5]], "relaxed_in": "r²SCAN", "starting_structure": "a calculated one from the Alexandria database"}, "values": {"filled_shells": {"Pt 5d": {"electrons_per_atom": 9.4, "centre_eV": -2.94, "lower_mark_eV": -3.6, "upper_mark_eV": -2.0}, "In 5s": {"electrons_per_atom": 1.4, "centre_eV": -5.4, "lower_mark_eV": -7.4, "upper_mark_eV": -1.5}, "In 5p": {"electrons_per_atom": 2.4, "centre_eV": -2.25, "lower_mark_eV": -5.4, "upper_mark_eV": -0.2}}, "states_at_the_fermi_level_per_eV_per_atom": 0.63, "mean_states_per_eV_per_atom_in_ranges_from_the_fermi_level": {"−1.5 to 0 eV": 0.44, "−0.3 to 0 eV": 0.58, "0 to 0.3 eV": 0.48, "0 to 1.5 eV": 0.5}, "shares_at_the_fermi_level_percent": {"In 5p": 52, "Ca 3d": 25, "Pt 5d": 12, "In 5s": 3, "the rest": 8}, "states_at_the_fermi_level_per_eV_per_atom_of_its_element": {"Ca 3d": 0.41, "Pt 5d": 0.31, "In 5s": 0.044, "In 5p": 0.87}}, "ground_state": {"method": "r²SCAN", "program": "our DFT code", "energy_above_hull_meV_per_atom": 96, "magnetic_order": "none"}, "notes_on_the_results": {"notes": ["Within 1.5 eV of the Fermi level the density of states, per eV and atom and averaged over about 0.1 eV, is highest (0.70) at +1.05 eV. Within 1.5 eV of the Fermi level it is lowest (0.26) at −1.05 eV."]}, "run_times": {"this_property": ["Our DFT code, r²SCAN single point with density of states, 2 runs (8 atoms, 324 k-points, 1,600-point k-mesh for the density of states): 55 s each on 4 vCPUs (AMD EPYC).", "Of these, the runs added for the analysis of the shells (methods run: r²SCAN) used 3.7 vCPU-minutes.", "Of these, the runs added for the analysis of the Fermi level (methods run: r²SCAN) used 3.7 vCPU-minutes.", "A calculation may also rest on runs that weren't added for it."]}}